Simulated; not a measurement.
{"formula": "Ni(UO2)2(AsO4)2·12H2O", "space_group": "P-1", "property": "magnetic ground state among collinear orders", "method": {"name": "r²SCAN+U+rVV10 (U = 2.4 eV on Ni)", "program": "dft", "known_error": "On oxides and halides with a U in our tests, it told rightly whether a magnet has a net moment or is an antiferromagnet in 158 of 184, missed measured ordered moments by 0.3 μB on average, and gave an order to 10 of 11 that really have none."}, "notes": ["The moments are spins alone, and a site's is that within a sphere whose radius is about 0.4 of its atom's shortest bond.", "The values with spin–orbit coupling rest on a further run, with no atom moved and the spins started along c. All the others leave it out.", "In our tests on oxides of divalent Mn or Ni, the gap in r²SCAN with a U was mostly too narrow, by up to 1.8 eV.", "With spin–orbit coupling a gap in r²SCAN+U+rVV10 is usually too narrow, so it needn't be nearer the real one than the gap without."], "caution": "Some of these results are doubtful; see the notes after them.", "values": {"magnetic_order": "ferromagnetic", "kind_of_order_is_decided_in_this_method": false, "net_moment_μB_per_formula_unit": 2.0, "magnetisation_T": 0.043, "site_moments_μB": {"Ni": 1.74}, "with_spin_orbit": {"sizes_of_spin_moments_μB": {"Ni": 1.74}, "net_spin_moment_μB_per_formula_unit": 2.0}, "without_it_on_the_same_k_points": {"sizes_of_spin_moments_μB": {"Ni": 1.74}, "net_spin_moment_μB_per_formula_unit": 2.0}, "list_of_orders": [{"order": "spins opposed in all of the Ni–Ni pairs at 7.05 Å and all at 11.05 Å", "energy_meV_per_magnetic_atom": -0.2}, {"order": "spins opposed in all of the Ni–Ni pairs at 7.05 Å and none at 11.05 Å", "energy_meV_per_magnetic_atom": -0.1}, {"order": "spins opposed in half of the Ni–Ni pairs at 7.05 Å and all at 11.05 Å", "energy_meV_per_magnetic_atom": -0.1}, {"order": "spins opposed in half of the Ni–Ni pairs at 7.05 Å and none at 11.05 Å", "energy_meV_per_magnetic_atom": -0.1}, {"order": "parallel spins", "energy_meV_per_magnetic_atom": 0}]}, "structure": {"cell": {"a": 7.046, "b": 7.05, "c": 11.045, "alpha": 82.41, "beta": 81.6, "gamma": 89.02}, "sites": [["Ni", "1a", 0, 0, 0], ["U", "2i", 0.2296, 0.7284, 0.5813], ["H", "2i", 0.0705, 0.7422, 0.1822], ["H", "2i", 0.0574, 0.1061, 0.7472], ["H", "2i", 0.1754, 0.4521, 0.2682], ["H", "2i", 0.1886, 0.4449, 0.1278], ["H", "2i", 0.183, 0.7415, 0.8981], ["H", "2i", 0.272, 0.1448, 0.0944], ["H", "2i", 0.2697, 0.2524, 0.9608], ["H", "2i", 0.346, 0.8717, 0.9123], ["H", "2i", 0.3831, 0.3446, 0.7535], ["H", "2i", 0.4433, 0.6198, 0.1769], ["H", "2i", 0.4342, 0.0994, 0.2619], ["H", "2i", 0.4659, 0.9187, 0.1907], ["As", "2i", 0.2563, 0.2451, 0.5025], ["O", "2i", 0.0184, 0.15, 0.827], ["O", "2i", 0.0897, 0.3267, 0.4132], ["O", "2i", 0.1832, 0.6847, 0.7468], ["O", "2i", 0.1852, 0.2075, 0.0384], ["O", "2i", 0.1751, 0.0458, 0.5962], ["O", "2i", 0.2151, 0.5271, 0.1875], ["O", "2i", 0.2226, 0.8191, 0.9568], ["O", "2i", 0.2983, 0.4095, 0.593], ["O", "2i", 0.2701, 0.7676, 0.4164], ["O", "2i", 0.4415, 0.0581, 0.1804], ["O", "2i", 0.4398, 0.303, 0.8278], ["O", "2i", 0.4563, 0.2042, 0.4057]], "relaxed_in": "r²SCAN+U+rVV10 (U = 2.4 eV on Ni)", "starting_structure": "a calculated one from the Materials Project"}, "ground_state": {"method": "r²SCAN+U+rVV10", "program": "dft", "energy_above_hull_meV_per_atom": 0}, "notes_on_the_results": {"notes": ["By their coarse meshes of k-points, the list's energies can be several meV off.", "The magnetic order is undecided, since the lowest states are too close to rank with confidence. One of them has opposed spins and no net moment, and the values are for another. The spins lie 7.0 Å or more apart and hardly couple, so they would be paramagnetic at all but the lowest temperatures.", "This is the lowest state found from nine collinear starts. The list's distances and energies, per Ni, are from rougher runs with fewer k-points, on the structure relaxed from parallel spins. With the full k-points, and relaxed only where that promised a gain, the best other state lies within 0.1 meV per Ni of it. The list leaves out further states, from −0.1 up."]}}